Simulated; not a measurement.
{"formula": "Ba2ScInS5", "space_group": "Cmc2_1", "property": "surface energy and band edges", "of": {"face": "(0 0 1)", "terminations": ["Ba, with S at 0.47 Å and S at 1.64 Å beneath it as cut", "S, with Ba at 0.45 Å and S at 1.34 Å beneath it as cut"]}, "method": {"name": "r²SCAN+rVV10 on a slab", "program": "dft"}, "notes": ["The cut breaks 19.5 Ba–S (3.18 to 3.55 Å) bonds per nm², for the two new faces together.", "The slab's two sides differ, so its energy and stress are their means, and any pair of numbers is in the order of the terminations.", "The slab is bare and stoichiometric. A learned potential (PET-OMat) chose its cut.", "The remaining notes are on the crystal's structure and ground state.", "The gap in r²SCAN+rVV10 is typically 20 to 30% too narrow, by our tests."], "caution": "Some of these results are doubtful; see the notes after them.", "structure": {"cell": {"a": 4.031, "b": 17.85, "c": 12.78}, "sites": [["Ba", "4a", 0, 0.1171, 0], ["Ba", "4a", 0, 0.1361, 0.3744], ["Sc", "4a", 0, 0.2141, 0.6648], ["In", "4a", 0, 0.4469, 0.2399], ["S", "4a", 0, 0.0554, 0.6285], ["S", "4a", 0, 0.2893, 0.0367], ["S", "4a", 0, 0.3112, 0.3048], ["S", "4a", 0, 0.3511, 0.6832], ["S", "4a", 0, 0.4955, 0.9094]], "relaxed_in": "r²SCAN+rVV10", "starting_structure": "a calculated one from the Alexandria database", "slab": {"atoms": 36, "thickness_A": 25.6, "surface_cell": {"a": 4.03, "b": 9.15, "gamma": 77.3}}}, "values": {"mean_surface_energy_J_per_m2": null, "ionisation_energy_eV": null, "electron_affinity_eV": null}, "ground_state": {"method": "r²SCAN+rVV10", "program": "dft", "energy_above_hull_meV_per_atom": 14, "magnetic_order": "none"}, "notes_on_the_results": {"notes": ["As cut, the slab has an electric field inside, from a polar cut or from charge that passes between its sides, and it wasn't relaxed. Another termination of this face needn't have one. Such a field tilts a slab's levels, and makes its energy depend on its thickness. So its figures are unreliable, and none is given as a value."], "on_the_method": {"known_error": "None applies, since it gives no value."}}, "run_times": {"this_property": ["The learned potential PET-OMat, first guess at the structure, which DFT may not use (18 atoms): 12 s on 4 vCPUs (Intel Xeon).", "The learned potential PET-OMat, screening and relaxations of candidate slabs, 4 runs (at most 128 atoms): from 58 s (1 face) to 6.8 min (14 faces) on 16 vCPUs (AMD EPYC), summing to 12 min.", "r²SCAN+rVV10 relaxation in a fixed cell, 4 runs (cell with vacuum): from 68 s (36 atoms, 8 k-points, 6 steps) to 3.1 min (162 atoms, 2 k-points, 8 steps) on 16 vCPUs (Intel Xeon), summing to 8.2 min.", "r²SCAN+rVV10 single point, 11 runs: from 25 s (36 atoms, 10 k-points, cell with vacuum) to 4.9 min (54 atoms, 56 k-points, cell with vacuum) on 16 vCPUs (Intel Xeon), summing to 20 min.", "r²SCAN+rVV10 single point, 5 runs: from 28 s (36 atoms, 3 k-points, cell with vacuum) to 45 s (18 atoms, 48 k-points) on 4 vCPUs (Intel Xeon), summing to 2.7 min.", "r²SCAN+rVV10 single point with band energies, 2 runs (cell with vacuum): 1.7 min (54 atoms, 10 k-points, bands at 21 k-points) and 14 min (162 atoms, 4 k-points, bands at 12 k-points) on 16 vCPUs (Intel Xeon).", "r²SCAN+rVV10 single point with band energies, 2 runs (18 atoms, bands at 1 k-point): 20 s (20 k-points) and 21 s (24 k-points) on 4 vCPUs (Intel Xeon).", "HSE06 single point with band energies (18 atoms, 24 k-points, bands at 1 k-point): 33 s on 16 vCPUs (Intel Xeon).", "HSE06 single point, 2 runs (cell with vacuum): 68 s (36 atoms, 3 k-points) and 2.3 min (108 atoms, 1 k-point) on 16 vCPUs (Intel Xeon).", "Together these used 16 vCPU-hours.", "These runs were for 4 cuts of its faces together."]}}